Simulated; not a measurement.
{"material": "amorphous In₆₇Hf₁₉Zn₁₄ oxide", "family": "amorphous oxide semiconductors", "design": {"base": "In", "second": "Hf", "second_percent": 19, "third": "Zn", "third_percent": 14, "fourth": null, "fourth_percent": 0}, "nominal_atomic_percent": {"Hf": 7.52, "In": 26.53, "O": 60.4, "Zn": 5.54}, "method": "The learned potential PET-MAD-S 1.6 cooled 6 melts of about 98 atoms (starting temperature 3200 to 4400 K) at 71 to 96 K/ps, with its pressure corrected to DFT's, to 45% of their starting temperature, and then to 300 K in a few ps. r²SCAN+rVV10 then relaxed each glass's atoms and volume at 0 K. Springs kept the hot anions from pairing. So fast a quench leaves more disorder than a real glass has, and the composition may really crystallise or unmix. VASP then calculated the cells in r²SCAN+rVV10 at one k-point, without spin. A cell counts as relaxed if no force is over 0.15 eV/Å. A learned potential proposes how the ions follow a strain or a field, and directions in which it slides are pinned. That can leave one cell's modulus a fifth too high. The moduli are Voigt's averages, an upper bound. Neighbours are counted within 1.32 times the cation's usual distance to its three nearest anions, and their means are over the cations. The mean bond length averages each kind of bond's median. The formation energy is from the elements' crystals and molecules, whose runs had their own cutoff and k-meshes, with no correction. The electrons' responses are plain r²SCAN's. ε∞ is from our DFT code, by perturbation theory on a 3×3×3 mesh, with the cells as VASP had relaxed them. The ions' part of κ is VASP's, with Born charges from a finite field at one k-point. The spectrum is VASP's, of independent electrons on a 3×3×3 mesh, with the empty bands raised by HSE06's shift. Tauc's line is fitted where α is 30,000 to 200,000 per cm, and no gap is given where it ends well below the cells' lowest transitions. The index is at 633 nm, from our DFT code's ε∞, with that spectrum's dispersion.", "check_against_measurements": {"summary": "Against measurements on dense films and bulk glasses of oxides and oxynitrides, this method's mean error, and its root-mean-square error in a change, were: density 1% low and 5% (45 cases); Young's modulus 18% low and 21% (29 cases); index 1% high and 3% (34 cases); dielectric constant κ 3% low and 37% (76 cases); Tauc gap 13% low and 23% (31 cases, and 1 with no value). Over amorphous materials of all sorts, they were 1% high and 2% for 50 bond lengths, and 1% high and 13% for 53 coordination numbers. No formation energy or thermal conductivity was compared. Those cases had ε∞ from VASP's finite field at one k-point, so the index and κ with our DFT code's ε∞ haven't been compared with measurements.", "properties": {"density": {"bar": "met", "least_change_taken_as_resolved": "12%"}, "Young's modulus": {"bar": "missed, with an error in a change of 21% (23% among films), against a bar of 11% and 64% for predicting no change", "least_change_taken_as_resolved": "26%"}, "refractive index": {"bar": "missed, with an error in a change of 4.1% among films, against a bar of 3.5% and 19% for predicting no change", "least_change_taken_as_resolved": "7%"}, "dielectric constant κ": {"bar": "missed, with an error in a change of 37% (45% among films), against a bar of 15% and 90% for predicting no change", "least_change_taken_as_resolved": "57%"}, "mean bond length": {"bar": "missed, with an error in a change of 2.7% among films, against a bar of 2% and 22% for predicting no change", "least_change_taken_as_resolved": "4%"}, "mean coordination number": {"bar": "missed, with an error in a change of 13% (15% among films), against a bar of 10% and 69% for predicting no change", "least_change_taken_as_resolved": "17%"}}}, "density_g_per_cm3": {"mean": 7.328, "standard_error": 0.021, "cells": 5}, "youngs_modulus_gpa": {"mean": 116.23, "standard_error": 3.215, "cells": 5}, "refractive_index": {"mean": 2.141, "standard_error": 0.006, "cells": 3}, "static_dielectric_constant": {"mean": 18.391, "standard_error": 0.241, "cells": 3}, "mean_coordination": {"mean": 5.572, "standard_error": 0.019, "cells": 5}, "mean_bond_length_angstrom": {"mean": 2.129, "standard_error": 0.003, "cells": 5}, "formation_energy_ev_per_atom": {"mean": -2.176, "standard_error": 0.012, "cells": 5}, "reuss_lower_bound_on_youngs_modulus_gpa": 105.448, "neighbours": {"Hf": {"O": {"number": 6.306, "median_distance_angstrom": 2.106}}, "In": {"O": {"number": 5.623, "median_distance_angstrom": 2.16}}, "O": {"Hf": {"number": 0.769, "median_distance_angstrom": 2.106}, "In": {"number": 2.478, "median_distance_angstrom": 2.16}, "Zn": {"number": 0.417, "median_distance_angstrom": 1.993}}, "Zn": {"O": {"number": 4.393, "median_distance_angstrom": 1.993}}}, "notes_on_the_results": {"remarks": ["Cell 2 gave no relaxation. The relaxation stalled.", "HSE06's highest filled and lowest empty levels at Γ, which may be a defect's, lie 2.46, 2.84, 2.62 eV apart in the cells. It puts the six levels on each side of the gap 1.11 eV further apart, on average, than r²SCAN does.", "No Tauc gap is given, since the fitted line ends below the cells' lowest transitions.", "The cells' own indices are 2.153, 2.132, 2.139, and those cells' mean density is 7.304 g/cm³."]}, "run_times": ["r²SCAN response to a field in our DFT code, 3 runs (98 to 99 atoms): 34 to 40 s each on one H100."]}